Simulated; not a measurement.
{"material": "amorphous Hf₅₅Sc₄₅ oxide", "nominal_atomic_percent": {"Hf": 19.82, "O": 63.96, "Sc": 16.22}, "how_its_cells_were_made": "The learned potential PET-MAD-S 1.6 cooled 6 melts of about 99 atoms (starting temperature 4100 to 4500 K) at 91 to 300 K/ps, with its pressure corrected to DFT's, to 45% of their starting temperature, and then to 300 K in a few ps. VASP, in r²SCAN+rVV10 without spin, then relaxed each glass's atoms and volume at 0 K. Springs kept the hot anions from pairing. So fast a quench leaves more disorder than a real glass has, and the composition may really crystallise or unmix.", "cell": "Number 2 of 6. One cell's values scatter about the glass's.", "atoms_in_the_cell": {"Hf": 20, "O": 64, "Sc": 16}, "structure": {"method": "A learned potential's quench, last relaxed in r²SCAN+rVV10 by our DFT code.", "cubic_cell_side_angstrom": 10.722, "positions_angstrom": {"Hf": [[1.78, 8.01, 0.7], [3.83, 0.38, 1.5], [10.05, 3.67, 5.98], [4.28, 5.93, 2.9], [0.49, 1.94, 2.44], [1.25, 1.14, 5.95], [2.07, 4.91, 0.42], [6.69, 2.99, 1.51], [7.6, 9.07, 5.47], [9.27, 0.12, 0.44], [7.7, 7.66, 1.79], [10.12, 9.43, 3.23], [10.72, 6.28, 8.57], [3.67, 10.2, 8.32], [3.78, 2.97, 3.47], [4.82, 8.17, 0.13], [7.21, 8.52, 8.78], [7.83, 5.94, 6.82], [2.55, 4.36, 6.29], [0.57, 1.62, 9.14]], "O": [[5.58, 10.0, 1.16], [8.16, 9.72, 7.32], [5.62, 2.8, 10.5], [0.91, 2.94, 7.07], [7.15, 5.4, 8.76], [8.01, 4.32, 0.72], [4.62, 0.72, 7.01], [5.88, 6.24, 4.44], [5.49, 9.63, 9.19], [7.03, 0.43, 5.35], [8.94, 6.41, 2.67], [3.89, 0.78, 10.21], [0.85, 8.01, 7.78], [10.65, 10.34, 9.62], [1.79, 3.06, 10.03], [10.57, 2.18, 4.57], [0.77, 6.4, 1.45], [9.17, 9.0, 1.36], [6.59, 7.6, 6.98], [9.61, 0.62, 2.57], [10.4, 0.55, 7.15], [2.65, 2.4, 5.14], [5.33, 2.56, 4.87], [6.96, 7.8, 10.63], [3.41, 9.03, 1.67], [7.68, 1.36, 0.76], [0.52, 7.96, 4.01], [7.74, 2.85, 3.3], [7.4, 8.85, 3.33], [8.89, 7.42, 5.67], [3.33, 6.7, 1.05], [8.62, 4.95, 5.1], [3.52, 4.79, 4.52], [1.56, 6.62, 9.87], [3.74, 4.75, 9.98], [7.97, 10.27, 9.69], [3.1, 4.35, 2.05], [5.56, 9.13, 5.12], [1.03, 9.52, 1.93], [0.66, 4.95, 5.15], [10.16, 5.05, 10.12], [0.39, 3.8, 1.95], [5.56, 4.31, 2.71], [1.16, 10.54, 4.45], [9.05, 7.55, 8.55], [4.78, 7.08, 9.18], [5.63, 7.28, 1.93], [9.25, 10.1, 4.86], [9.46, 4.91, 7.59], [2.08, 0.7, 7.93], [2.94, 8.82, 9.83], [5.04, 1.79, 2.25], [1.54, 5.49, 7.59], [3.68, 7.63, 3.96], [4.04, 3.44, 7.66], [9.41, 2.28, 8.97], [0.11, 1.47, 0.51], [8.4, 2.45, 6.15], [3.89, 5.95, 6.95], [6.37, 4.53, 6.53], [3.93, 10.47, 3.6], [6.72, 1.78, 8.39], [2.45, 1.68, 2.36], [3.53, 8.71, 7.02]], "Sc": [[5.07, 0.43, 5.15], [10.12, 6.38, 4.44], [3.76, 2.8, 9.58], [5.71, 2.6, 6.88], [8.47, 4.06, 9.49], [4.77, 7.34, 5.77], [2.27, 9.1, 3.62], [9.83, 5.12, 1.37], [8.39, 1.06, 7.61], [10.19, 9.34, 7.93], [6.69, 4.28, 4.46], [2.77, 7.21, 8.22], [5.12, 5.26, 8.52], [5.25, 8.93, 3.12], [8.54, 1.35, 4.37], [6.26, 0.73, 10.12]]}}, "density": {"method": "The volume that VASP's r²SCAN+rVV10 gave after the learned potential's quench.", "known_error": "It was 4% from the measured density (root mean square) in 45 oxide glasses and dense films.", "g_per_cm3": 7.16}, "thermal_conductivity": {"method": "Calculated by the harmonic theory of Allen and Feldman, in r²SCAN+rVV10 without spin, by our plane-wave PAW DFT code. That relaxed the cell's atoms again at its volume, to 0.003 eV/Å, and found its force constants by perturbation theory, at 500 eV and Γ. They were interpolated to 4×4×4 wavevectors, with the long-ranged forces of the Born charges. A mode's diffusivity sums its couplings to the others by the heat flux, and we gave that sum's delta function a Gaussian's standard deviation of 1.2 meV, which is four spacings of the lower half of the modes. The modes have Bose–Einstein statistics, and the structure is frozen at every temperature. Anharmonicity, the long free paths of sound waves, any electrons' heat and a film's interfaces are left out.", "known_error": "It usually reads low, and it failed its check on films. For about 55 bulk oxide glasses at room temperature, it gave a median 0.8 of the measured value, and 0.65 to 1.1 for eight in ten. About a quarter of those were measured as diffusivities, which we multiplied by our own heat capacities. For 19 oxide and nitride films the median was 0.8 too, but that range was 0.5 to 1.6, and it predicted the changes between one laboratory's films no better than assuming none. In–Zn and In–Ga–Zn oxides read 0.45 to 0.75, and no oxide of Hf or Zr could be checked. Other temperatures are nearly unchecked, and the cold values can be much lower still, as Si₃N₄'s was at 100 K.", "at_300_k_w_per_m_k": 0.959, "along_x_y_and_z_at_300_k_w_per_m_k": [0.935, 0.982, 0.96], "by_temperature_w_per_m_k": {"100 K": 0.445, "150 K": 0.641, "200 K": 0.785, "250 K": 0.887, "300 K": 0.959, "400 K": 1.05, "500 K": 1.1, "600 K": 1.13}}, "dielectric_response": {"method": "Perturbation theory in r²SCAN+rVV10 by our DFT code, on a shifted 2×2×2 mesh, with the ions' part from the harmonic modes at Γ. One soft mode can dominate that part in a cell.", "known_error": "These weren't themselves checked against measurements. In 356 oxide cells both constants were a median 2% above those of a method in VASP, whose static constant erred by about 25% against measured oxides. That one was 1.6 to 1.8 times too high for five of nine films with much La or Zr, and only 0.4 to 0.6 of the four highest measured constants, those of Nb₂O₅, SrTa₂O₆, LaLuO₃ and a bismuth borate.", "electronic_dielectric_constant": 4.36, "static_dielectric_constant": 19.3, "mean_born_charges_e": {"Hf": 5.02, "O": -2.5, "Sc": 3.74}}, "notes_on_the_results": {"remarks": ["2 of the 6 melts showed Bragg peaks at first, and ended amorphous only when cooled again, faster."]}, "run_times": ["r²SCAN+rVV10 relaxation, perturbation theory with a field and Allen–Feldman sums in our DFT code (100 atoms): 745 s on 16 vCPUs (AMD EPYC)."]}